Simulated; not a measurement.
{"formula": "NiPd5Au4", "space_group": "P4/mmm", "property": "magnetic ground state among collinear orders", "method": {"name": "r²SCAN", "program": "dft", "known_error": "On metals of V to Ni other than oxides and halides in our tests, it told rightly whether a magnet has a net moment or is an antiferromagnet in 82 of 96, made strong magnets' net moments 14% too large on average, and gave moments to 13 of 22 that have no magnetic order. Its competing phases and elements may have used any of our builds. Put on one zero, their energies agreed within 0.13 meV per atom in nine of ten, but about one magnetic run in fifty ended in another state."}, "notes": ["The moments are spins alone, and a site's is that within a sphere whose radius is about 0.4 of its atom's shortest bond.", "A label such as Pd2 counts that element's sites, in the structure's order.", "The values with spin–orbit coupling rest on a further run, with no atom moved and the spins started along c. All the others leave it out.", "Plain r²SCAN's moments in the antiferromagnetic metals that we tested were about right where the measured ones are large, but 1 to 2 μB too high where those are about 2 μB or less. Plain r²SCAN also gives moments, small or large, to many metals that have no magnetic order."], "caution": "Some of these results are doubtful; see the notes after them.", "values": {"magnetic_order": "antiferromagnetic", "kind_of_order_is_decided_in_this_method": false, "net_moment_μB_per_formula_unit": 0.0, "site_moments_μB": {"Ni": [1.12, -1.12], "Pd2": [0.25, -0.25]}, "with_spin_orbit": {"sizes_of_spin_moments_μB": {"Ni": 1.12, "Pd": {"from": 0.0, "to": 0.25}}}, "without_it_on_the_same_k_points": {"sizes_of_spin_moments_μB": {"Ni": 1.13, "Pd": {"from": 0.0, "to": 0.25}}}, "list_of_orders": [{"order": "the ground state's order (spins opposed in none of the Ni–Ni pairs at 2.84 Å and all at 19.21 Å)", "energy_meV_per_magnetic_atom": -3.4}, {"order": "parallel spins", "energy_meV_per_magnetic_atom": 0}, {"order": "spins opposed in none of the Ni–Ni pairs at 2.84 Å and half at 19.21 Å", "energy_meV_per_magnetic_atom": 3.4}, {"order": "spins opposed in 1/4 of the Ni–Ni pairs at 2.84 Å and none at 19.21 Å", "energy_meV_per_magnetic_atom": 70}, {"order": "spins opposed in all of the Ni–Ni pairs at 2.84 Å and all at 19.21 Å", "energy_meV_per_magnetic_atom": 75}]}, "structure": {"cell": {"a": 2.843, "c": 19.211}, "sites": [["Ni", "1a", 0, 0, 0], ["Pd", "1d", 0.5, 0.5, 0.5], ["Pd", "2h", 0.5, 0.5, 0.0823], ["Pd", "2h", 0.5, 0.5, 0.2919], ["Au", "2g", 0, 0, 0.1881], ["Au", "2g", 0, 0, 0.396]], "relaxed_in": "r²SCAN", "starting_structure": "a calculated one from the Alexandria database"}, "ground_state": {"method": "r²SCAN", "program": "dft", "energy_above_hull_meV_per_atom": 16}, "notes_on_the_results": {"notes": ["By their coarse meshes of k-points, the list's energies can be several meV off.", "The magnetic order is undecided, since the lowest states are too close to rank with confidence. One of them has a net moment of 1.6 μB per formula unit, and the values are for another. Spins are parallel out to 19.07 Å, and opposed in all of the Ni–Ni pairs at 19.21 Å and in all at 19.42 Å. The spins form alternating (001) layers, 19.2 Å apart.", "This is the lowest state found from 11 collinear starts. The list's distances and energies, per Ni, are from rougher runs with fewer k-points, on the structure relaxed from parallel spins. With the full k-points, and relaxed only where that promised a gain, this state lies 1.2 meV per Ni below parallel spins. Relaxing this order promised next to no gain, so its structure is the one to which the parallel start relaxed. The list leaves out further states, from +76 up."]}}